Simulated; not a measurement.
{"formula": "ScMgGa4", "space_group": "Immm", "property": "plasma frequency and Fermi velocity", "method": {"name": "r²SCAN", "program": "The DFT code and BoltzTraP2 26.3.1", "known_error": "In our tests on 28 metals, its plasma frequencies missed the measured ones by 13% in the median and were mostly too high, most of all in the magnets Fe and FeSn, at 1.7 and 2.6 times the measured."}, "notes": ["BoltzTraP2 interpolated the bands from 320 irreducible k-points. The sums over the Fermi surface are at 300 K, without spin–orbit coupling. The plasma frequency is Drude's, unscreened. All electrons are taken to have one mean free path λ, which isn't calculated. Correlations that make electrons heavier are left out."], "structure": {"cell": {"a": 4.296, "b": 6.402, "c": 7.717}, "sites": [["Sc", "2a", 0, 0, 0], ["Mg", "2d", 0.5, 0, 0.5], ["Ga", "8l", 0, 0.2174, 0.334]], "relaxed_in": "r²SCAN", "starting_structure": "a calculated one from the Alexandria database"}, "values": {"plasma_frequency_eV": 4.99, "rms_fermi_velocity_1e5_m_per_s": 6.91, "resistivity_times_mean_free_path_1e-16_ohm_m2": 14.4, "lowest_plasma_frequency_eV": 3.83, "highest_plasma_frequency_eV": 5.59, "resistivity_times_mean_free_path_along_best_axis_1e-16_ohm_m2": 11.9, "resistivity_times_mean_free_path_along_worst_axis_1e-16_ohm_m2": 22.2}, "ground_state": {"method": "r²SCAN", "program": "dft", "energy_above_hull_meV_per_atom": 31, "magnetic_order": "none"}, "notes_on_the_results": {"notes": ["The plasma frequency is 5.59 eV along a, 5.38 along c and 3.83 along b, with a root mean square of 4.99. On their own k-mesh, these sums have 0.35 states per eV and atom at the Fermi level.", "The resistivity times λ is 11.9 × 10⁻¹⁶ Ω m² along a, 12.6 along c and 22.2 along b, with a harmonic mean of 14.4."]}, "run_times": {"this_property": ["r²SCAN single point with band energies (6 atoms, 500 k-points, bands at 120 k-points): 18 s on 4 vCPUs (Intel Xeon).", "r²SCAN single point with band energies, 2 runs (6 atoms, 500 k-points, bands at 320 k-points): 8 to 10 s each on 16 vCPUs (Intel Xeon).", "BoltzTraP2, band interpolation and Boltzmann transport, 2 runs (6 atoms, 4 bands): 9 s (120 irreducible k-points) and 11 s (320 irreducible k-points) on 4 vCPUs (Intel Xeon).", "Together these used 7.3 vCPU-minutes."]}}